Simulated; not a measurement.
{"material": "amorphous SiO₂/largely crystalline HfO₂ with an oxide layer of 75% Sc and 25% Ti", "family": "dipole layers between amorphous silica and largely crystalline hafnia", "design": {"dopant": "Ti", "codopant": "Sc", "share": 75}, "added_cations_1e14_per_cm2": {"Sc": 5.44, "Ti": 1.81}, "method": "Learned potentials made this structure. NEP89 quenched the two films, and PET-MAD relaxed them, and then, with every mass set to 25 u, melted the middle of the stack at 5000 K, held it at 3200 K for 4.5 ps, cooled it to 1400 K in 9 ps and then to 100 K, and relaxed it. r²SCAN at 500 eV (PAW, Γ point, dipole correction) then relaxed it for up to 12 steps, towards 0.12 eV/Å. Atoms tagged 0 stayed where the potentials put them, and those tagged 2 moved as one body. The undoped stacks' and crystalline oxides' values were calculated beforehand in the DFT code, with the same PAW files. A threshold shift is the vacuum step of a blank, which is the same stack with a layer of HfO₂, less this stack's.", "check_against_measurements": "This method missed its check: for six elements, differences between mean shifts were 0.32 V off, where 0.25 was allowed and predicting no change gives 0.44. That supports a large change's direction, and not its size. The other quantities are unchecked. Measured with Sc alone, in other stacks: −0.05 V for a whole film of its oxide, with fixed charge taken out (Adachi et al., ECS Transactions 11(4), 157, 2007). Measured with Ti alone, in other stacks: about +0.25 V for 1 nm of its oxide (Maeng et al., Applied Physics Letters 96, 082905, 2010).", "limits": "There is no silicon channel, gate metal or fixed charge, and the layer was put at the interface by hand. The potentials have no explicit long-range electrostatics. PET-MAD's energies favour large dipoles more than r²SCAN's do, so it probably exaggerates differences between layers. The slab's free faces can set its gap. The melt's height is fixed by an assumed volume for each oxide, which the added thickness mostly repeats.", "note": "This is one small glass. Its step scatters from glass to glass by 0.6 to 1.2 V, depending on the layer, so only the mean of many is a prediction. A state's shares are as the DFT code divides it among the atoms, and another division would give other shares.", "zero_of_the_shifts": "The blank only adds HfO₂ to HfO₂, which should shift nothing, yet its vacuum step lies 0.26 ± 0.05 V from that of the stack with no layer, for an unknown cause. So the zero of these shifts is unsure by about that much, and those from the blank were mostly more negative than the measured ones. This layer's mean shift is negative from the blank and positive from the stack with no layer, so the calculation doesn't show which way it moves a threshold.", "threshold_shift_of_all_cells_V": {"mean": -0.134, "standard_error": 0.06, "cells": 128, "mean_from_the_stack_with_no_layer": 0.131}, "r2SCAN": {"vacuum_step_hafnia_less_silica_eV": -0.883, "slab_gap_eV": 3.244, "highest_filled_state_shares": {"Si": 0.0, "O": 0.93, "Hf": 0.04, "Sc": 0.04, "Ti": 0.0}, "lowest_empty_state_shares": {"Si": 0.01, "O": 0.2, "Hf": 0.02, "Sc": 0.02, "Ti": 0.75}, "threshold_shift_V": -0.901, "largest_force_left_eV_per_angstrom": 0.071, "dopants": {"Sc": {"effective_coordination_number": 4.72, "oxygen_bond_angstrom": 2.067, "share_of_its_oxygens_on_Si": 0.63, "share_of_its_oxygens_on_Hf": 0.41}, "Ti": {"effective_coordination_number": 4.28, "oxygen_bond_angstrom": 1.86, "share_of_its_oxygens_on_Si": 0.22, "share_of_its_oxygens_on_Hf": 0.67}}, "Si_O_Si_bridges": 40, "oxygens_on_one_Si": 16, "O_O_bonds": 0}, "structure_from_the_learned_potentials": {"cell_angstrom": [10.5, 10.5, 29.0], "elements": "Si Si Si O O Si O Si O O O O O Si O Si O Si O O O Si O O Si O O O O O Si Si Si O Si Si O Si O O O O Si O Si O O O O O Si Si O O O Si Si O O O Si O O Si O O O O O O O O O O Hf O Hf Hf Hf O O Hf O O O O O O Hf Hf O Hf Hf O O Hf Hf O O Hf Hf Hf O O O Hf O Hf O Hf Hf O O O O O Hf O O Hf O O O O O O O O O O Hf O O O O O Hf O O Hf O O O Hf O O O O Sc O O O Ti Sc O Sc Sc Sc O Sc Ti O O O O", "tags": "011111111000010101011101111100100011001111100111110000000001000010010111211122221121122112212122121221212111221211121122111121211211222121222221111111111111111111111", "positions_angstrom": [[6.223, 4.49, 6.708], [7.271, 4.272, 9.689], [8.093, 0.804, 12.384], [5.073, 4.941, 12.801], [8.102, 8.168, 12.653], [1.402, 5.605, 11.069], [1.065, 4.44, 9.887], [9.568, 8.792, 12.789], [0.239, 5.453, 12.119], [4.187, 0.811, 6.057], [7.568, 8.087, 6.159], [6.368, 3.982, 8.236], [7.666, 4.291, 5.96], [4.838, 7.84, 15.196], [9.73, 7.758, 7.64], [3.262, 10.473, 11.586], [4.166, 2.169, 8.252], [6.358, 3.947, 12.598], [9.373, 4.705, 7.894], [6.848, 0.148, 13.248], [2.598, 3.51, 17.891], [1.149, 8.741, 14.954], [4.89, 8.663, 6.512], [10.204, 8.304, 14.234], [7.514, 7.186, 16.336], [7.272, 5.927, 9.955], [4.477, 9.338, 15.688], [6.61, 8.883, 10.635], [3.679, 10.112, 8.351], [10.27, 10.38, 7.368], [7.209, 10.151, 9.65], [9.988, 9.17, 8.382], [6.169, 7.696, 6.968], [6.127, 0.39, 8.533], [6.392, 7.283, 10.085], [4.324, 6.249, 12.342], [9.416, 6.224, 5.611], [9.2, 7.764, 6.105], [8.922, 3.75, 9.946], [2.857, 5.778, 11.866], [7.859, 0.499, 16.251], [0.11, 8.546, 11.552], [1.322, 8.444, 10.468], [8.571, 9.499, 9.059], [10.389, 3.931, 8.907], [5.161, 6.997, 11.116], [7.646, 0.677, 10.794], [6.434, 3.63, 10.93], [1.461, 6.891, 10.103], [8.508, 6.083, 15.694], [9.216, 4.729, 6.264], [3.746, 9.859, 6.731], [6.428, 7.874, 8.592], [5.076, 3.48, 6.102], [2.205, 9.547, 6.19], [0.645, 10.102, 6.035], [0.906, 2.618, 6.365], [0.977, 9.071, 9.002], [0.717, 1.18, 5.563], [4.554, 7.442, 13.552], [3.995, 2.358, 6.631], [5.842, 6.102, 6.67], [2.51, 2.918, 6.239], [4.596, 0.791, 9.014], [4.297, 0.779, 10.566], [0.59, 2.769, 7.985], [10.373, 3.712, 5.688], [2.716, 9.052, 10.989], [10.183, 8.895, 5.339], [6.479, 7.768, 15.206], [4.357, 10.068, 12.731], [4.257, 6.722, 16.148], [9.804, 4.68, 21.838], [8.176, 8.575, 19.566], [8.119, 4.488, 17.884], [9.845, 6.042, 18.067], [1.055, 0.545, 22.131], [6.304, 8.454, 23.228], [2.8, 3.207, 23.231], [6.304, 9.928, 21.839], [0.027, 3.182, 13.931], [9.818, 2.014, 19.539], [6.303, 1.955, 21.646], [1.176, 0.74, 19.954], [0.82, 8.502, 19.359], [4.552, 1.911, 23.604], [1.053, 1.916, 23.604], [4.493, 0.782, 19.913], [6.217, 2.338, 19.554], [9.803, 3.209, 23.231], [2.805, 9.93, 21.845], [9.692, 7.324, 19.624], [6.3, 3.206, 23.23], [8.436, 3.415, 16.052], [1.054, 7.164, 23.604], [9.806, 8.458, 23.232], [4.613, 10.262, 17.596], [2.804, 1.958, 21.645], [4.822, 1.451, 16.03], [4.553, 0.544, 22.13], [4.551, 5.792, 22.124], [7.933, 10.13, 18.038], [6.306, 7.204, 21.642], [4.552, 3.362, 19.835], [8.049, 1.911, 23.602], [1.244, 10.093, 18.204], [6.42, 3.482, 17.726], [2.939, 2.241, 19.572], [8.054, 7.161, 23.597], [1.053, 5.797, 22.128], [6.447, 7.325, 19.442], [1.049, 4.358, 23.657], [8.13, 3.326, 19.574], [1.055, 3.263, 19.931], [5.97, 2.702, 13.574], [4.552, 4.352, 23.652], [1.018, 4.641, 18.471], [3.168, 9.019, 18.452], [9.809, 1.96, 21.647], [2.804, 8.456, 23.23], [2.832, 0.948, 17.743], [6.26, 0.952, 18.059], [1.076, 6.032, 20.047], [8.059, 0.806, 19.948], [8.052, 4.353, 23.653], [7.999, 6.011, 19.978], [9.806, 9.93, 21.844], [9.447, 10.438, 12.801], [0.703, 4.952, 16.168], [6.302, 4.678, 21.838], [2.712, 7.355, 19.47], [8.54, 8.314, 16.913], [4.555, 7.159, 23.597], [2.802, 7.207, 21.644], [9.814, 7.21, 21.645], [10.006, 3.367, 17.913], [8.052, 5.792, 22.126], [0.768, 8.924, 16.536], [2.8, 4.68, 21.842], [8.053, 0.542, 22.131], [4.556, 9.601, 23.655], [8.052, 9.602, 23.656], [1.056, 9.606, 23.661], [3.002, 2.468, 16.122], [3.073, 1.925, 14.16], [3.267, 4.324, 15.406], [8.49, 2.296, 12.57], [6.024, 8.915, 18.222], [6.84, 2.107, 16.22], [6.881, 6.346, 17.626], [1.766, 7.203, 15.03], [2.018, 0.923, 11.893], [2.662, 5.845, 16.024], [4.885, 1.1, 13.96], [4.567, 6.624, 19.844], [9.348, 4.053, 12.45], [1.252, 1.336, 13.656], [6.248, 8.84, 12.739], [2.284, 6.235, 17.838], [10.203, 6.884, 16.187], [10.294, 3.333, 15.712], [1.758, 9.982, 14.241], [9.878, 0.434, 18.158], [1.016, 1.953, 15.905], [7.66, 4.816, 12.951]]}, "structure_after_r2SCAN": {"cell_angstrom": [10.5, 10.5, 29.0], "elements": "Si Si Si O O Si O Si O O O O O Si O Si O Si O O O Si O O Si O O O O O Si Si Si O Si Si O Si O O O O Si O Si O O O O O Si Si O O O Si Si O O O Si O O Si O O O O O O O O O O Hf O Hf Hf Hf O O Hf O O O O O O Hf Hf O Hf Hf O O Hf Hf O O Hf Hf Hf O O O Hf O Hf O Hf Hf O O O O O Hf O O Hf O O O O O O O O O O Hf O O O O O Hf O O Hf O O O Hf O O O O Sc O O O Ti Sc O Sc Sc Sc O Sc Ti O O O O", "tags": "011111111000010101011101111100100011001111100111110000000001000010010111211122221121122112212122121221212111221211121122111121211211222121222221111111111111111111111", "positions_angstrom": [[6.223, 4.49, 6.708], [7.279, 4.267, 9.666], [8.161, 0.796, 12.336], [5.102, 4.888, 12.706], [8.217, 8.197, 12.567], [1.404, 5.593, 11.028], [1.06, 4.381, 9.909], [9.685, 8.8, 12.692], [0.208, 5.549, 12.052], [4.187, 0.811, 6.057], [7.568, 8.087, 6.159], [6.368, 3.982, 8.236], [7.666, 4.291, 5.96], [4.846, 7.701, 15.013], [9.73, 7.758, 7.64], [3.326, 10.314, 11.503], [4.166, 2.169, 8.252], [6.429, 3.956, 12.54], [9.373, 4.705, 7.894], [6.922, 0.161, 13.22], [2.704, 3.4, 17.562], [1.362, 8.642, 14.754], [4.89, 8.663, 6.512], [10.382, 8.258, 14.073], [7.633, 7.153, 15.952], [7.326, 5.915, 9.92], [4.412, 9.133, 15.575], [6.598, 8.829, 10.652], [3.679, 10.112, 8.351], [10.27, 10.38, 7.368], [7.19, 10.109, 9.649], [9.988, 9.17, 8.382], [6.169, 7.696, 6.968], [6.127, 0.39, 8.533], [6.395, 7.244, 10.057], [4.331, 6.173, 12.21], [9.416, 6.224, 5.611], [9.2, 7.764, 6.105], [8.938, 3.738, 9.933], [2.849, 5.685, 11.81], [8.114, 0.59, 15.959], [0.22, 8.544, 11.477], [1.408, 8.382, 10.395], [8.571, 9.499, 9.059], [10.389, 3.931, 8.907], [5.098, 6.838, 10.916], [7.658, 0.64, 10.775], [6.453, 3.581, 10.884], [1.491, 6.83, 10.001], [8.628, 6.158, 15.182], [9.216, 4.729, 6.264], [3.746, 9.859, 6.731], [6.428, 7.874, 8.592], [5.076, 3.48, 6.102], [2.205, 9.547, 6.19], [0.645, 10.102, 6.035], [0.906, 2.618, 6.365], [0.977, 9.071, 9.002], [0.717, 1.18, 5.563], [4.564, 7.373, 13.371], [3.995, 2.358, 6.631], [5.842, 6.102, 6.67], [2.51, 2.918, 6.239], [4.596, 0.791, 9.014], [4.348, 0.758, 10.573], [0.59, 2.769, 7.985], [10.373, 3.712, 5.688], [2.865, 8.879, 10.874], [10.183, 8.895, 5.339], [6.507, 7.787, 14.91], [4.438, 9.962, 12.646], [4.452, 6.456, 15.896], [9.924, 4.512, 21.493], [8.303, 8.429, 19.215], [8.226, 4.404, 17.689], [9.944, 5.944, 17.696], [1.175, 0.377, 21.786], [6.424, 8.285, 22.883], [2.92, 3.039, 22.885], [6.424, 9.759, 21.493], [0.148, 3.118, 13.635], [9.936, 1.87, 19.209], [6.423, 1.787, 21.3], [1.292, 0.606, 19.653], [0.948, 8.356, 19.11], [4.672, 1.742, 23.258], [1.173, 1.747, 23.258], [4.617, 0.618, 19.529], [6.348, 2.185, 19.212], [9.923, 3.041, 22.885], [2.925, 9.762, 21.499], [9.816, 7.203, 19.286], [6.42, 3.037, 22.884], [8.534, 3.48, 15.728], [1.174, 6.995, 23.258], [9.926, 8.29, 22.887], [4.706, 10.169, 17.392], [2.924, 1.789, 21.3], [4.88, 1.33, 15.708], [4.673, 0.375, 21.784], [4.671, 5.624, 21.778], [8.066, 10.054, 17.658], [6.426, 7.035, 21.296], [4.668, 3.197, 19.508], [8.169, 1.742, 23.256], [1.378, 9.934, 17.95], [6.555, 3.387, 17.437], [3.04, 2.124, 19.24], [8.174, 6.992, 23.252], [1.173, 5.628, 21.782], [6.567, 7.205, 19.076], [1.169, 4.189, 23.311], [8.247, 3.179, 19.315], [1.168, 3.127, 19.594], [6.126, 2.756, 13.606], [4.672, 4.183, 23.306], [1.116, 4.517, 18.132], [3.287, 8.901, 18.252], [9.929, 1.791, 21.301], [2.924, 8.288, 22.885], [2.899, 0.828, 17.445], [6.381, 0.844, 17.681], [1.178, 5.868, 19.707], [8.162, 0.663, 19.595], [8.172, 4.185, 23.307], [8.109, 5.837, 19.59], [9.926, 9.762, 21.498], [9.548, 10.455, 12.732], [0.812, 4.852, 15.836], [6.422, 4.509, 21.493], [2.838, 7.194, 19.152], [8.621, 8.3, 16.539], [4.675, 6.99, 23.252], [2.922, 7.039, 21.298], [9.934, 7.041, 21.299], [10.083, 3.251, 17.61], [8.172, 5.624, 21.78], [0.941, 8.716, 16.331], [2.92, 4.511, 21.496], [8.173, 0.374, 21.785], [4.676, 9.432, 23.31], [8.172, 9.434, 23.31], [1.176, 9.437, 23.315], [3.047, 2.32, 15.812], [3.111, 1.884, 13.822], [3.358, 4.165, 15.081], [8.5, 2.305, 12.501], [6.142, 8.807, 17.91], [6.949, 2.109, 15.828], [7.047, 6.276, 17.238], [2.003, 7.118, 14.718], [2.0, 0.683, 11.688], [2.796, 5.681, 15.717], [4.936, 1.15, 13.671], [4.698, 6.478, 19.494], [9.384, 4.061, 12.272], [1.256, 1.242, 13.419], [6.37, 8.811, 12.814], [2.394, 6.105, 17.514], [10.323, 6.772, 15.81], [10.358, 3.255, 15.41], [1.909, 9.945, 14.109], [10.024, 0.281, 17.866], [1.064, 1.84, 15.606], [7.717, 4.869, 12.786]]}, "run_times": ["melt and quench of 2 cells with the learned potential PET-MAD, 64 runs (165 atoms): 2,443 to 5,454 s each on 4 vCPUs (AMD EPYC, Intel Xeon).", "r²SCAN relaxation, 128 runs (165 atoms): 82 to 1,142 s each on 16 vCPUs (AMD EPYC, Intel Xeon).", "HSE06 single point, 4 runs (165 atoms): 401 to 666 s each on 16 vCPUs (AMD EPYC)."]}